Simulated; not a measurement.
{"formula": "Co2Rh", "space_group": "C2/m", "property": "orbital make-up of the electronic states", "method": {"name": "r²SCAN, with Löwdin's projections of the states", "program": "our DFT code", "known_error": "In our tests on 61 crystals, our DFT code and VASP agreed within 0.05 eV on a centre and 1 point on a share nine times in ten, but another choice of orbitals often changes a share by 10 to 60% of itself, and typically moves a centre by 0.1 eV, or by 0.3 for an early metal's d and 0.7 for a metal's p."}, "notes": ["Our DFT code projects the states on free atoms' orbitals, made orthogonal by Löwdin's method, and our own script averages over energy, so counts and shares are approximate.", "A shell's centre is the mean energy of the middle 80% of its filled states, over all its element's atoms, and its marks are the means around their 10% and 90% points. Its count includes its share of the bonds, so a formally empty shell has one too.", "Energies are from the Fermi level, and states are counted down to −12 eV. A shell may have gaps between its marks, so its centre is a mean and needn't be a level. Weight in a distant band can pull a mark far out, and the centre too.", "Densities of states are of both spins, and are converged to about 5%, except beside narrow peaks and in dips. Those at the Fermi level are averaged over about 0.1 eV, so beside a steep edge they take in its tail.", "The rest of the states lies in shells that aren't named, such as most elements' outer s, or in no orbital, as between the atoms. Most metals' empty p shells aren't projected on, so their neighbours' counts and shares take in part of that weight.", "The remaining notes are on the crystal's structure and ground state.", "r²SCAN puts the magnetic metals Cr, Fe and Co too low in energy beside many of their compounds, so one that has been made can seem unstable, most of all where that element is among its competing phases.", "r²SCAN can give a metal moments that are too large, or that the real one lacks, and can choose the wrong order."], "caution": "The crystal's structure or ground state is in some doubt; see the notes after the results.", "values": {"filled_shells": {"Co 3d": {"electrons_per_atom": 7.7, "centre_eV": -3.15, "lower_mark_eV": -5.3, "upper_mark_eV": -1.0}, "Rh 4d": {"electrons_per_atom": 8.3, "centre_eV": -2.95, "lower_mark_eV": -5.3, "upper_mark_eV": -0.8}}, "states_at_the_fermi_level_per_eV_per_atom": 0.78, "mean_states_per_eV_per_atom_in_ranges_from_the_fermi_level": {"−1.5 to 0 eV": 1.04, "−0.3 to 0 eV": 0.71, "0 to 0.3 eV": 0.81, "0 to 1.5 eV": 1.19}, "shares_at_the_fermi_level_percent": {"Co 3d": 62, "Rh 4d": 27, "the rest": 11}, "states_at_the_fermi_level_per_eV_per_atom_of_its_element": {"Co 3d": 0.73, "Rh 4d": 0.65}}, "structure": {"cell": {"a": 9.15, "b": 2.752, "c": 6.073, "beta": 108.82}, "sites": [["Co", "4i", 0.0259, 0, 0.2495], ["Co", "4i", 0.346, 0, 0.9589], ["Rh", "4i", 0.3323, 0, 0.3851]], "relaxed_in": "r²SCAN", "starting_structure": "a calculated one from the Alexandria database"}, "ground_state": {"method": "r²SCAN", "program": "our DFT code", "energy_above_hull_meV_per_atom": 10, "magnetic_order": "ferromagnetic"}, "notes_on_the_results": {"notes": ["Within 1.5 eV of the Fermi level the density of states, per eV and atom and averaged over about 0.1 eV, is highest (1.88) at +1.10 eV. It stays above half of that from +0.33 to +1.33 eV. Within 1.5 eV of the Fermi level it is lowest (0.42) at the upper end of that range.", "The remaining notes are on the crystal's structure and ground state.", "The ground state leaves out spin–orbit coupling, which is strong on Rh, and can change or remove the moments, and with them the order and any gap."]}, "run_times": {"this_property": ["Our DFT code, r²SCAN single point with density of states (6 atoms, 1,014 k-points, 7,500-point k-mesh for the density of states, spin-polarised): 92 s on 16 vCPUs (AMD EPYC)."]}}